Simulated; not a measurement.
{"formula": "Mn3Co5", "space_group": "Cmmm", "property": "electric field gradients and quadrupole couplings", "method": {"name": "r²SCAN", "program": "dft", "known_error": "In our tests on 74 crystals, none a known magnet or with a U, 83 quadrupole couplings lay typically 10% from the measured ones, but small ones can be far off, and in four salts with nearly degenerate d orbitals Fe's Mössbauer splittings were mostly 1.6 to 3 times too large."}, "notes": ["The gradients are for atoms at rest. Vzz is the tensor's principal value of largest size. A coupling is the size of eQVzz/h, for the isotope's tabulated quadrupole moment Q (Stone, IAEA, INDC(NDS)-0833, 2021). A site's number counts its element's sites in the structure's order.", "The gradients are those of the magnetic state, whose order, uneven filling of the orbitals or slight distortion can give a site a gradient or an asymmetry that the structure's symmetry forbids. Where it makes a site's atoms differ, the largest is given. An NQR line leaves out the hyperfine field of that order, which would split it.", "The remaining notes are on the crystal's structure and ground state.", "r²SCAN puts the magnetic metals Cr, Fe and Co too low in energy beside many of their compounds, so one that has been made can seem unstable, most of all where that element is among its competing phases.", "r²SCAN can give a metal moments that are too large, or that the real one lacks, and can choose the wrong order.", "r²SCAN's large moments on Mn made several metals' volumes over 5% too large in our tests."], "caution": "Some of these results are doubtful; see the notes after them.", "values": {"sites": {"Mn1": {"Vzz_1e21_V_per_m2": 1.19, "asymmetry": 0.01, "isotope": "55Mn", "quadrupole_coupling_size_MHz": 9.47, "highest_NQR_line_MHz": 2.84}, "Mn2": {"Vzz_1e21_V_per_m2": -0.29, "asymmetry": 0.53, "isotope": "55Mn", "quadrupole_coupling_size_MHz": 2.29, "highest_NQR_line_MHz": 0.655}, "Co1": {"Vzz_1e21_V_per_m2": -0.48, "asymmetry": 0.2, "Vzz_axis": "along c", "isotope": "59Co", "quadrupole_coupling_size_MHz": 4.87, "highest_NQR_line_MHz": 1.04}, "Co2": {"Vzz_1e21_V_per_m2": 2.62, "asymmetry": 0.04, "Vzz_axis": "towards a neighbouring Co", "isotope": "59Co", "quadrupole_coupling_size_MHz": 26.6, "highest_NQR_line_MHz": 5.69}, "Co3": {"Vzz_1e21_V_per_m2": 1.29, "asymmetry": 0.88, "Vzz_axis": "along c", "isotope": "59Co", "quadrupole_coupling_size_MHz": 13.1, "highest_NQR_line_MHz": 2.57}}}, "structure": {"cell": {"a": 5.708, "b": 8.066, "c": 4.032}, "sites": [["Mn", "2a", 0, 0, 0], ["Mn", "4j", 0, 0.2455, 0.5], ["Co", "2b", 0.5, 0, 0], ["Co", "4e", 0.25, 0.25, 0], ["Co", "4h", 0.26, 0, 0.5]], "relaxed_in": "r²SCAN", "starting_structure": "a calculated one from the Alexandria database"}, "ground_state": {"method": "r²SCAN", "program": "dft", "energy_above_hull_meV_per_atom": 18, "magnetic_order": "ferromagnetic"}, "notes_on_the_results": {"notes": ["By Löwdin's projections, Co1's d orbitals hold 7.63 electrons, and dxy + dx²−y² − (dxz + dyz)/2 − dz² is 0.00, with z along the axis of Vzz; Co2's d orbitals hold 7.82 electrons, and dxy + dx²−y² − (dxz + dyz)/2 − dz² is +0.11, with z along the axis of Vzz; Co3's d orbitals hold 7.82 electrons, and dxy + dx²−y² − (dxz + dyz)/2 − dz² is +0.07, with z along the axis of Vzz. These counts move charge from anions to cations, so they compare only between sites with like neighbours, and to about 0.03 electron. A positive imbalance makes Vzz more positive, but uneven p orbitals, which aren't counted, often outweigh it.", "At Mn1 and Mn2, a coarser mesh of k-points may change the gradient by up to a quarter, or by 0.04 × 10²¹ V/m² where it is small.", "Where the asymmetry is near 1, Vzz's sign and axis say little.", "The remaining notes are on the crystal's structure and ground state.", "The crystal's relaxation moved far from the starting structure."]}, "run_times": {"this_property": ["r²SCAN single point with electric field gradients, 2 runs (8 atoms, spin-polarised): 46 s (1,936 k-points) and 94 s (4,000 k-points) on 16 vCPUs (AMD EPYC).", "r²SCAN single point (8 atoms, 864 k-points, spin-polarised): 34 s on 16 vCPUs (AMD EPYC).", "Together these used 46 vCPU-minutes."]}}